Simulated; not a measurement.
{"title": "A matched pair for the selective deposition of Ru: Ru(EtCp)₂, with Hthd as the inhibitor, on Cu(111) and on SiOCH", "precursor": "Ru(EtCp)₂ [bis(ethylcyclopentadienyl)ruthenium]", "inhibitor": "Hthd [2,2,6,6-tetramethyl-3,5-heptanedione (enol)]", "co-reactant": "H₂ [hydrogen]", "series": ["Selective deposition: Ru(EtCp)₂ [bis(ethylcyclopentadienyl)ruthenium], after each inhibitor, on two surfaces. The first is bare Cu(111), and the second is methylated amorphous SiO₂ (a model of SiOCH), with 2.8 Si–CH₃ and 1.4 OH per nm²"], "method": "Plane-wave PAW DFT, on periodic slabs. Learned potentials quenched any glass and proposed the poses and paths, and r²SCAN+rVV10 refined the lowest, so it gives the structures, bond lengths and charges. The other functionals' energies are single points on those structures, with hybrids only where the slab has a gap. A lower pose or path may exist, and only a few sorts of first reaction were searched. On a layer those were up to three sorts at what is left of the surface, and one attack on the inhibitor.", "known_errors": "Such calculations failed our test of whether they predict a measured selectivity. A kinetic rule, which we fixed beforehand, turned their energies into a call of growth on one surface, on the other, or with no selectivity. It was right for 22 of 50 published cases (44%), where always saying “no selectivity” is right for 25. Of the 25 selective cases it got 6 and had 3 backwards, and it called 9 of the other 25 selective. Where all the functionals agreed it was right for 19 of 38. On 24 further cases it got 11, as does that same guess. This tests the slabs, the energies and that rule together, and says nothing of any one energy's accuracy. The simpler comparisons of rates that are given here weren't tested themselves, and neither they nor the methods' agreement should be read as a forecast of whether or where a film grows. Each surface is one small, ideal patch, which is taken to stay as it is. A rate is that of the most reactive site that was found, however scarce, so a face with few such sites can seem as reactive as one with many. Steps, grain boundaries, dirt, later reactions, the precursor's decomposition in the gas and the growth of nuclei are left out, so a ratio of first steps' rates isn't a film's selectivity. This method's transition states missed our check against measurements: r²SCAN+rVV10 put 18 of 19, mostly of small molecules on silicon and metals, lower against the gas than experiments do, and was off by 0.38 eV on average (76% of their mean size, or 3.7 decades in a rate at 250 °C), and rev-vdW-DF2 by 0.30 eV (59%). A second check judged r²SCAN+rVV10's mean errors by pass marks that we fixed beforehand. Its measurements are mostly of small molecules, and its desorptions mostly of weakly bound ones, near 200 K. The 55 free-energy barriers to desorption from metals were 22% off, mostly too high, which passes, but is no better than guessing one value for all (rev-vdW-DF2 was 30% off, mostly too low, and misses). Without Au and Ag r²SCAN+rVV10's error is 32%, which would miss. The 31 on bare oxides and graphite were 18% off, which passes (rev-vdW-DF2 was 29% off, and misses). The 20 prefactors of desorption were 1.5 decades off, mostly too high, which only just passes, but is no better than guessing one value for all. The 16 free-energy barriers to a first reaction on metals were 26% off, mostly too low, which misses (rev-vdW-DF2 was 26% off, mostly too low, and misses). The 14 free-energy barriers to a layer's decomposition on metals were 51% off, mostly too high, which misses, and is no better than guessing one value for all (rev-vdW-DF2 was 50% off, and misses). The worst was four times too high, in a perfect layer that left its fragments no free site, and 3 more layers gave no value. The 10 chances that a precursor reacts at a collision were 4.2 decades off, too high in 8, which misses, and is no better than guessing one value for all (rev-vdW-DF2 was 4.0 decades off, too high in 8, and misses). About half of those references are our estimates from the dose that saturates a face, whereas the calculation is for its best site. The 12 chances that H₂ or CH₄ reacts at a collision with a metal were 1.6 decades off, too high in 12, which passes (rev-vdW-DF2 was 1.0 decades off, too high in 10, and passes). The 43 full layers' densities were 27% off, which misses. On metals the outcome was right for 42 of 43 molecules that react on heating, and 18 of 27 that leave whole, which misses. Another 5 of its slowest cases hadn't ended. No rate was checked for a precursor of Mo, Ru or Hf, on a native oxide, or for any precursor on a layer. The SiOCH slab may not be in its lowest form. ", "definitions": "Energies are electronic ones, in eV, with no zero-point term. A binding energy, a top and a reaction energy count from the surface and the molecule apart, and are negative where they lie lower. A reaction's top is its highest saddle, or what stands in for one, and its products may lie higher still. Its barrier is that top above the whole molecule's bound state, as it's given. No barrier was searched between that state and the gas or a path's start, so the desorption barrier is taken as the binding's size. A reaction's values are those of the site where its path was followed, and its product may lie lower at another. A table of the fastest reaction's rates takes each method's own fastest at each temperature. But on a layer each reaction's way in from the gas was followed too, and gives the top where it's the harder step. A layer's loss counts from the intact layer, with any co-reactant apart. It's that of one of the better-held molecules, so a weaker one may go sooner, and the last ones later. A method that has no value for it is given r²SCAN+rVV10's in the fates. Those and the uptakes are a freshly dosed layer's, before any co-reactant. A star marks what is bound to the surface, and ·H a molecule or ligand that has taken up a hydrogen.", "rates": {"about": "Rates are by transition-state theory, from each named method's energies on r²SCAN+rVV10's structures, with a value for each temperature. The spread is the range of the methods' logarithms. rev-vdW-DF2 and optB88-vdW are close kin, so their agreement shows little. Gases are ideal, with their translation, rigid rotation, symmetry number and spin. Calculated vibrations are r²SCAN+rVV10's harmonic ones, of the whole molecule and of the surface's light atoms that it engages. A small imaginary one counts as real, and any under 50 cm⁻¹ is raised to that. Estimated vibrations come from a rule of ours, which turns a gas's rigid motions into soft vibrations and is fitted to calculated ones, so their prefactors are only typical ones. On 919 calculated states, most of them outside that fit, it misses the free energy's thermal part by 12% on average (about 13-fold in a rate at 280 °C), and by far more with bulky ligands, so it's shifted to match a like calculated state where there is one. For a bulky precursor that is bonded or reacting on an insulator's layer, that shift instead comes from fits of ours to how tightly its structure is held, made on about 4,000 calculated states. With each face left out in turn, they miss those states' thermal part by 5% on average (about threefold in a rate at 250 °C). They're less sure in the most crowded states, and at a top that is no saddle. On a conductor's layer the same fits are used, and are less sure, since they were made on insulators. They're corrected there by half of their mean miss on the clean face, for that precursor or else for others. Every site is taken to cover 0.2 nm², to match the calculated one, to ignore its neighbours and to trap each molecule that strikes it while it's empty. Desorption follows from that by detailed balance. “At once” marks a constant over kT/h, about 10¹³ s⁻¹, where this theory fails and no spread is given. A reaction's rate is how fast an unreacted site is converted for good, if that were its only reaction. A product can fall back until its by-product leaves, or until a further step uses it up, which is assumed to take a second. Only the time that a site spends unreacted is counted, so a rate can exceed that step's. A layer's group that leaves as a molecule counts as lost only once it's in the gas. An H atom that splits off an arriving molecule on a metal is assumed not to return. The rate includes the wait for a molecule, so it can't exceed the collisions, and methods that all reach that limit may still differ on the barrier. Tunnelling, other conformers and a weakly bound molecule's free gliding are left out, so the spread isn't the whole error. These are single steps on an ideal face, and not rates of growth.", "celsius": [150, 250, 350], "pressures_Pa": {"precursor": 10, "inhibitor": 100, "co-reactant": 100}}, "surfaces": {"Cu(111)": {"is": "bare Cu(111)", "work_function_eV": {"r²SCAN+rVV10": 4.93}}, "SiOCH": {"is": "methylated amorphous SiO₂ (a model of SiOCH), with 2.8 Si–CH₃ and 1.4 OH per nm²", "note": "This is one patch of 1.5 nm² of one glass, whose sites differ from each other and from other patches'. It has strained small rings, and hollows about 5 Å deep. Its methyls are all on top, where a real low-k film also has them inside, and often pores.", "slab's_band_edges_from_the_vacuum_eV": {"r²SCAN+rVV10": {"highest_filled": -7.73, "lowest_empty": -1.43}, "HSE06-D3(BJ)": {"highest_filled": -8.57, "lowest_empty": -1.24}}}}, "precursor_on_the_clean_surfaces": {"Cu(111)": {"cell": "0.88 nm², 64 atoms before the gas, 4×4 k-points and 510 eV", "whole_molecule": {"held_by": "no bond or hydrogen bond, going by distances", "shortest_distances_Å": {"its H to the face's Cu": 2.29}, "bader_charge_of_the_bound_molecule_e": -0.06, "binding_energy_eV": {"r²SCAN+rVV10": -1.11, "rev-vdW-DF2": -0.88, "optB88-vdW": -1.16, "spread": "0.28 eV (25%)"}, "vibrations": "calculated", "desorption": {"log10_prefactor_per_second_at_250_C": 16.8, "log10_rate_constant_per_second": {"r²SCAN+rVV10": [4.1, 6.6, 8.2], "rev-vdW-DF2": [6.8, 8.8, 10.0], "optB88-vdW": [3.6, 6.1, 7.8], "spread": [3.2, 2.7, 2.2]}}}, "fastest_reaction_by_r²SCAN+rVV10_at_250_C": {"equation": "Ru(EtCp)₂ → C₁₄H₁₇Ru* + H*, by C–H scission", "doubts": ["Some of these results are doubtful; see the notes after them."], "sort": "scission of one of its C–H bonds", "lengths_at_its_top_Å": {"C–H, parting": 1.61}, "bader_charge_of_the_gas's_atoms_at_its_end_e": -0.65, "barrier_eV": {"r²SCAN+rVV10": 1.07, "rev-vdW-DF2": 1.22, "optB88-vdW": 1.33, "spread": "0.26 eV (24%)"}, "top_eV": {"r²SCAN+rVV10": -0.04, "rev-vdW-DF2": 0.34, "optB88-vdW": 0.17, "spread": "0.38 eV"}, "reaction_energy_eV": {"r²SCAN+rVV10": -1.02, "rev-vdW-DF2": -0.47, "optB88-vdW": -0.62, "spread": "0.55 eV (54%)"}, "vibrations": "calculated and estimated", "log10_prefactor_per_second_at_250_C": 12.4, "notes_on_the_results": {"doubts": ["By r²SCAN+rVV10 at 250 °C its H could return within a second, so its rate holds only if that H is carried off.", "On its path the molecule comes near its periodic image, so the values include that contact."]}}, "log10_rate_of_the_fastest_reaction_per_site_per_second": {"r²SCAN+rVV10": [1.4, 1.3, 1.0], "rev-vdW-DF2": [-2.8, -2.4, -2.1], "optB88-vdW": [-1.5, -0.8, -0.7], "spread": [4.2, 3.7, 3.1]}, "other_reactions": [{"equation": "Ru(EtCp)₂ → Ru(EtCp)* + EtCp*", "doubts": ["Its top is the highest structure on the lowest way through all that DFT's search calculated, and may be no true saddle.", "Some of these results are doubtful; see the notes after them."], "r²SCAN+rVV10": {"top_eV": 0.21, "reaction_energy_eV": -0.8}, "notes_on_the_results": {"doubts": ["At 250 °C its product mostly falls back.", "On its path the molecule comes near its periodic image, so the values include that contact."]}}]}, "SiOCH": {"cell": "1.45 nm², 109 atoms before the gas, 1×1 k-points and 540 eV", "whole_molecule": {"held_by": "no bond or hydrogen bond, going by distances", "shortest_distances_Å": {"its C to the face's H": 2.1}, "bader_charge_of_the_bound_molecule_e": 0.03, "binding_energy_eV": {"r²SCAN+rVV10": -0.84, "rev-vdW-DF2": -0.77, "optB88-vdW": -1.1, "HSE06-D3(BJ)": -0.97, "ωB97M-V": -0.9, "spread": "0.33 eV (39%)"}, "vibrations": "calculated", "desorption": {"log10_prefactor_per_second_at_250_C": 17.3, "log10_rate_constant_per_second": {"r²SCAN+rVV10": [8.6, 10.3, 11.4], "rev-vdW-DF2": [9.3, 10.9, 11.9], "optB88-vdW": [5.5, 7.8, 9.3], "HSE06-D3(BJ)": [7.0, 9.0, 10.3], "ωB97M-V": [7.8, 9.6, 10.8], "spread": [3.8, 3.1, 2.6]}}}, "fastest_reaction_by_r²SCAN+rVV10_at_250_C": {"equation": "O–H* + Ru(EtCp)₂ → O–Ru(EtCp)* + EtCpH", "doubts": ["Some of these results are doubtful; see the notes after them."], "sort": "exchange of its EtCp with the face's O–H", "lengths_at_its_top_Å": {"O–H, parting": 1.24, "H–C, forming": 1.35, "Ru–O, forming": 2.17}, "barrier_eV": {"r²SCAN+rVV10": 2.02, "rev-vdW-DF2": 1.98, "optB88-vdW": 1.91, "HSE06-D3(BJ)": 2.21, "ωB97M-V": 2.35, "spread": "0.44 eV (22%)"}, "top_eV": {"r²SCAN+rVV10": 1.18, "rev-vdW-DF2": 1.2, "optB88-vdW": 0.81, "HSE06-D3(BJ)": 1.24, "ωB97M-V": 1.44, "spread": "0.63 eV (53%)"}, "reaction_energy_with_the_by_product_in_the_gas_eV": {"r²SCAN+rVV10": 1.98, "rev-vdW-DF2": 1.89, "optB88-vdW": 1.57, "HSE06-D3(BJ)": 1.96, "ωB97M-V": 2.02, "spread": "0.45 eV (23%)"}, "desorption_barrier_of_the_by_product_eV": {"r²SCAN+rVV10": 1.73, "rev-vdW-DF2": 1.62, "optB88-vdW": 1.71, "HSE06-D3(BJ)": 1.57, "ωB97M-V": 1.57, "spread": "0.16 eV (9%)"}, "vibrations": "calculated", "log10_prefactor_per_second_at_250_C": 12.2, "notes_on_the_results": {"doubts": ["A stretch of its way has no located saddle, and a higher one may lie there."]}}, "log10_rate_of_the_fastest_reaction_per_site_per_second": {"r²SCAN+rVV10": [-18.6, -14.5, -11.5], "rev-vdW-DF2": [-17.8, -13.6, -10.9], "optB88-vdW": [-13.9, -10.6, -8.3], "HSE06-D3(BJ)": [-18.7, -14.3, -11.4], "ωB97M-V": [-19.5, -15.1, -12.5], "spread": [5.6, 4.5, 4.2]}}}, "inhibitor_on_the_clean_surfaces": {"Cu(111)": {"cell": "1.48 nm², 108 atoms before the gas, 3×3 k-points and 540 eV", "whole_molecule": {"held_by": "no bond or hydrogen bond, going by distances", "shortest_distances_Å": {"its O to the face's Cu": 2.36}, "bader_charge_of_the_bound_molecule_e": -0.08, "binding_energy_eV": {"r²SCAN+rVV10": -1.01, "rev-vdW-DF2": -0.69, "optB88-vdW": -0.93, "spread": "0.32 eV (32%)"}, "vibrations": "calculated", "desorption": {"log10_prefactor_per_second_at_250_C": 17.1, "log10_rate_constant_per_second": {"r²SCAN+rVV10": [5.8, 8.0, 9.5], "rev-vdW-DF2": [9.6, 11.1, 12.0], "optB88-vdW": [6.7, 8.7, 10.1], "spread": [3.8, 3.1, 2.5]}}}, "fastest_reaction_by_r²SCAN+rVV10_at_250_C": {"equation": "Hthd → thd* + H*, by O–H scission", "doubts": ["Some of these results are doubtful; see the notes after them."], "sort": "scission of its O–H bond", "lengths_at_its_top_Å": {"O–H, parting": 1.37}, "bader_charge_of_the_gas's_atoms_at_its_end_e": -1.08, "barrier_eV": {"r²SCAN+rVV10": 1.04, "rev-vdW-DF2": 1.14, "optB88-vdW": 1.18, "spread": "0.14 eV (13%)"}, "top_eV": {"r²SCAN+rVV10": 0.03, "rev-vdW-DF2": 0.45, "optB88-vdW": 0.24, "spread": "0.42 eV"}, "vibrations": "calculated", "log10_prefactor_per_second_at_250_C": 13.2, "notes_on_the_results": {"doubts": ["By r²SCAN+rVV10 at 250 °C its H could return within a second, so its rate holds only if that H is carried off."]}}, "log10_rate_of_the_fastest_reaction_per_site_per_second": {"r²SCAN+rVV10": [2.1, 1.9, 1.8], "rev-vdW-DF2": [-2.8, -2.1, -1.6], "optB88-vdW": [-0.4, -0.1, 0.1], "spread": [4.9, 4.0, 3.4]}, "other_reactions": [{"equation": "Hthd → C₁₁H₁₉O₂* + H*, by C–H scission", "r²SCAN+rVV10": {"top_eV": 0.36}}]}, "SiOCH": {"cell": "1.45 nm², 109 atoms before the gas, 1×1 k-points and 540 eV", "whole_molecule": {"held_by": "1 hydrogen bond between its O and the face's H", "shortest_distances_Å": {"its O to the face's H": 1.66}, "bader_charge_of_the_bound_molecule_e": 0.04, "binding_energy_eV": {"r²SCAN+rVV10": -1.08, "rev-vdW-DF2": -1.0, "optB88-vdW": -1.36, "HSE06-D3(BJ)": -1.16, "ωB97M-V": -1.15, "spread": "0.36 eV (33%)"}, "vibrations": "calculated", "desorption": {"log10_prefactor_per_second_at_250_C": 18.8, "log10_rate_constant_per_second": {"r²SCAN+rVV10": [7.3, 9.5, 11.0], "rev-vdW-DF2": [8.2, 10.3, 11.6], "optB88-vdW": [4.0, 6.8, 8.7], "HSE06-D3(BJ)": [6.4, 8.8, 10.4], "ωB97M-V": [6.5, 8.8, 10.4], "spread": [4.2, 3.5, 2.9]}}}, "fastest_reaction_by_r²SCAN+rVV10_at_250_C": {"equation": "OH* + Hthd → thd* + H₂O", "doubts": ["Some of these results are doubtful; see the notes after them."], "sort": "condensation of its O–H with the face's O–H group", "lengths_at_its_top_Å": {"O–H, parting": 1.81, "Si–O, parting": 2.0, "H–O, forming": 0.98, "Si–O, forming": 1.77}, "barrier_eV": {"r²SCAN+rVV10": 1.85, "rev-vdW-DF2": 1.93, "optB88-vdW": 1.96, "HSE06-D3(BJ)": 2.02, "ωB97M-V": 1.79, "spread": "0.23 eV (12%)"}, "top_eV": {"r²SCAN+rVV10": 0.77, "rev-vdW-DF2": 0.93, "optB88-vdW": 0.61, "HSE06-D3(BJ)": 0.86, "ωB97M-V": 0.64, "spread": "0.32 eV (42%)"}, "reaction_energy_with_the_by_product_in_the_gas_eV": {"r²SCAN+rVV10": -0.09, "rev-vdW-DF2": -0.03, "optB88-vdW": -0.35, "HSE06-D3(BJ)": -0.2, "ωB97M-V": -0.27, "spread": "0.32 eV"}, "vibrations": "calculated", "log10_prefactor_per_second_at_250_C": 11.8, "notes_on_the_results": {"doubts": ["Its saddle is that of one stage of the reaction, and wasn't joined to the reactants and the product, so a higher one may lie on the way."]}}, "log10_rate_of_the_fastest_reaction_per_site_per_second": {"r²SCAN+rVV10": [-12.7, -10.6, -9.3], "rev-vdW-DF2": [-14.5, -12.1, -10.5], "optB88-vdW": [-12.0, -9.0, -7.9], "HSE06-D3(BJ)": [-13.8, -11.5, -10.0], "ωB97M-V": [-11.1, -9.4, -8.2], "spread": [3.4, 3.1, 2.6]}, "other_reactions": [{"equation": "Hthd → thd* + H*, by O–H scission, opening one of the face's Si–O bonds", "r²SCAN+rVV10": {"top_eV": 0.57}, "notes_on_the_results": {"doubts": ["At 250 °C its product mostly falls back."]}}]}}, "inhibitor_layers": {"Cu(111)": {"form": "a layer of C₁₁H₁₉O₂ from Hthd, held by O–Cu bonds (Hthd → C₁₁H₁₉O₂* + ½ H₂)", "molecules_in_the_cell": 2, "molecules_per_nm2": 1.3, "height_Å": 5.8, "bonds_to_the_face": {"O–Cu": {"for_each_molecule": 4.0, "mean_Å": 2.15}}, "share_of_the_face_hidden_from_above": 0.73, "widest_opening_from_above_Å": 2.8, "widest_opening_with_one_missing_Å": 7.9, "energy_of_adding_the_first_eV": {"r²SCAN+rVV10": -1.0, "rev-vdW-DF2": -0.41, "optB88-vdW": -0.68, "spread": "0.59 eV (59%)"}, "loss_by_H₂": {"equation": "C₁₁H₁₉O₂* + H₂ → Hthd + H*", "top_eV": {"r²SCAN+rVV10": 0.43, "rev-vdW-DF2": 0.37, "optB88-vdW": 0.4, "spread": "0.06 eV (14%)"}, "reaction_energy_with_the_by_product_in_the_gas_eV": {"r²SCAN+rVV10": 0.49, "rev-vdW-DF2": 0.11, "optB88-vdW": 0.53, "spread": "0.42 eV (86%)"}, "vibrations": "calculated", "log10_rate_per_molecule_per_second": {"r²SCAN+rVV10": [-1.2, -0.3, 0.4], "rev-vdW-DF2": [-0.4, 0.4, 1.0], "optB88-vdW": [-0.9, 0.1, 0.7], "spread": [0.8, 0.7, 0.6]}}}, "SiOCH": {"no_layer": "No layer was built, since by r²SCAN+rVV10 the whole molecule leaves within a second even at 100 °C, and no reaction that was found would leave a lasting product within an hour at 1 kPa and up to 400 °C."}}, "precursor_on_a_full_layer": {"Cu(111)": {"cell": "1.48 nm², with 172 atoms in the slab and its layer, 2×2 k-points and a cutoff of 540 eV", "doubts": ["Some of these results are doubtful; see the notes after them."], "not_searched": ["The products of scission of its Ru–EtCp bond didn't keep their bonds as DFT relaxed them.", "The products of an attack at the O that anchors the inhibitor, with a ligand going to the face's Cu didn't keep their bonds as DFT relaxed them."], "whole_molecule": {"held_by": "no bond or hydrogen bond, going by distances", "shortest_distances_Å": {"its C to an inhibitor's H": 2.5}, "height_of_its_Ru_above_the_undisturbed_layer's_highest_heavy_atom_Å": 0.5, "bader_charge_of_the_bound_molecule_e": -0.01, "binding_energy_eV": {"r²SCAN+rVV10": -0.76, "rev-vdW-DF2": -0.66, "optB88-vdW": -1.03, "spread": "0.37 eV (49%)"}, "vibrations": "estimated", "desorption": {"log10_prefactor_per_second_at_250_C": 18.2, "log10_rate_constant_per_second": {"r²SCAN+rVV10": [10.5, 12.0, 13.0], "rev-vdW-DF2": [11.7, 13.0, "at once"], "optB88-vdW": [7.3, 9.4, 10.8], "spread": [4.4, 3.6, null]}}}, "fastest_reaction_by_r²SCAN+rVV10_at_250_C": {"equation": "Ru(EtCp)₂ → C₁₄H₁₇Ru* + H*, by C–H scission", "doubts": ["Some of these results are doubtful; see the notes after them."], "sort": "scission of one of its C–H bonds", "lengths_at_its_top_Å": {"C–H, parting": 1.74}, "barrier_eV": {"r²SCAN+rVV10": 1.48, "rev-vdW-DF2": 1.64, "optB88-vdW": 1.77, "spread": "0.29 eV (20%)"}, "top_eV": {"r²SCAN+rVV10": 0.72, "rev-vdW-DF2": 0.99, "optB88-vdW": 0.73, "spread": "0.27 eV (38%)"}, "reaction_energy_eV": {"r²SCAN+rVV10": -0.14, "rev-vdW-DF2": 0.26, "optB88-vdW": 0.01, "spread": "0.40 eV (286%)"}, "vibrations": "estimated", "log10_prefactor_per_second_at_250_C": 13.0, "notes_on_the_results": {"doubts": ["By r²SCAN+rVV10 at 250 °C its H could return within a second, so its rate holds only if that H is carried off.", "The search moved inhibitors by up to 1.7 Å across the face, and the energies include that. No barrier to those moves was calculated, so the layer may block more than this shows."]}}, "log10_rate_of_the_fastest_reaction_per_site_per_second": {"r²SCAN+rVV10": [-8.9, -7.4, -6.5], "rev-vdW-DF2": [-12.0, -10.0, -8.6], "optB88-vdW": [-9.0, -7.6, -6.6], "spread": [3.1, 2.6, 2.1]}, "notes_on_the_results": {"doubts": ["The search moved inhibitors by up to 2.2 Å across the face, and the energies include that. No barrier to those moves was calculated, so the layer may block more than this shows."]}}}, "precursor_on_a_layer_with_one_molecule_missing": {"Cu(111)": {"cell": "1.48 nm², with 140 atoms in the slab and its layer, 2×2 k-points and a cutoff of 540 eV", "doubts": ["Some of these results are doubtful; see the notes after them."], "not_searched": ["The products of scission of its Ru–EtCp bond didn't keep their bonds as DFT relaxed them.", "The products of an attack at the O that anchors the inhibitor, with a ligand going to the face's Cu didn't keep their bonds as DFT relaxed them."], "whole_molecule": {"held_by": "no bond or hydrogen bond, going by distances", "shortest_distances_Å": {"its C to the face's Cu": 2.82}, "height_of_its_Ru_above_the_undisturbed_layer's_highest_heavy_atom_Å": -0.5, "bader_charge_of_the_bound_molecule_e": -0.03, "binding_energy_eV": {"r²SCAN+rVV10": -1.18, "rev-vdW-DF2": -1.0, "optB88-vdW": -1.32, "spread": "0.32 eV (27%)"}, "vibrations": "estimated", "desorption": {"log10_prefactor_per_second_at_250_C": 18.2, "log10_rate_constant_per_second": {"r²SCAN+rVV10": [5.5, 8.0, 9.6], "rev-vdW-DF2": [7.6, 9.7, 11.0], "optB88-vdW": [3.8, 6.6, 8.5], "spread": [3.8, 3.1, 2.5]}}}, "fastest_reaction_by_r²SCAN+rVV10_at_250_C": {"equation": "Ru(EtCp)₂ → C₁₄H₁₇Ru* + H*, by C–H scission", "doubts": ["Its product was made from a whole precursor that had reached the metal, by moving one H atom, and no path to that form was searched.", "Some of these results are doubtful; see the notes after them."], "sort": "scission of one of its C–H bonds", "lengths_at_its_top_Å": {"C–H, parting": 1.68}, "reaction_energy_eV": {"r²SCAN+rVV10": -0.99, "rev-vdW-DF2": -0.55, "optB88-vdW": -0.81, "spread": "0.44 eV (44%)"}, "vibrations": "estimated", "log10_prefactor_per_second_at_250_C": 13.7, "notes_on_the_results": {"doubts": ["By r²SCAN+rVV10 at 250 °C its H could return within a second, so its rate holds only if that H is carried off.", "Its saddle wasn't followed down to the reactants and the products.", "The search moved inhibitors by up to 2.7 Å across the face, and the energies include that. No barrier to those moves was calculated, so the layer may block more than this shows."]}}, "notes_on_the_results": {"doubts": ["The search moved inhibitors by up to 2.3 Å across the face, and the energies include that. No barrier to those moves was calculated, so the layer may block more than this shows."]}}}, "comparison": {"about": "These are calculated steps on ideal slabs, and no forecast of whether or where a film grows, even where the methods agree. A rule that we built on such steps called 22 of 50 published cases of selective deposition rightly (44%), where always saying “no selectivity” gets 25. What follows comes from the same states as the rates above. The precursor's uptake is how often an empty site gains it for at least a second. Where the bound molecule stays that long, every collision is assumed to count, less any that a calculated saddle before that state turns back. Otherwise it's the collisions times the chance of its likeliest reaction that leaves its central atom there. It has a range where a product can fall back or carry that atom off, or where the whole molecule, if it ignored its neighbours, would fill most sites but leaves within a second, as the further step that uses that state up takes a second or no time. Where r²SCAN+rVV10 has a by-product leave within that second, its calculated exit is the further step, and gives no range. By our own criterion the inhibitor stays where a lone molecule takes the layer's form within 100 s at 100 Pa, and then can't return to the gas within a second. A form that loses an H to a metal, or an acidic one to a bare metallic nitride's N or a metal's adsorbed O (whose hop to the metal is assumed), stays instead unless it's over 0.2 eV uphill in free energy, with that H adsorbed or gone as H₂ at 0.1 Pa, and always where we lack the H's energy. The layer is then taken to be complete, unless heat removes one of its molecules, or takes one over the top of a scission on a metal (other than a β hydrogen's), within a second, which may only thin it, and the precursor then has no rate. Nor has it where a form that wouldn't last crosses such a top, or loses one of two fragments other than H, sooner than it returns to the gas. Otherwise, where no form stays the surface is taken to be clean, though a few molecules may still break there, and where only another form does, whose layer wasn't calculated, the precursor has no rate. A layer is full by our own cut-off on what a further molecule gains, and a missing molecule's site is as it was before the inhibitor came. Further bonds, cross-links and reactions of a molecule's leftover ligands are left out, and only a few sorts of loss were searched. A form that has given off a by-product is assumed not to return, though on a hydroxylated oxide it might, by taking a neighbouring OH's proton.", "the_inhibitor's_fate": {"Cu(111)": {"note": "These leave out its decomposition, which has no calculated rate.", "r²SCAN+rVV10": ["stays unless it decomposes", "stays unless it decomposes", "stays unless it decomposes"], "rev-vdW-DF2": ["reacts too slowly to stay", "doesn't stay", "doesn't stay"], "optB88-vdW": ["stays unless it decomposes", "stays unless it decomposes", "stays unless it decomposes"]}, "SiOCH": {"r²SCAN+rVV10": ["reacts too slowly to stay", "reacts too slowly to stay", "reacts too slowly to stay"], "rev-vdW-DF2": ["reacts too slowly to stay", "reacts too slowly to stay", "reacts too slowly to stay"], "optB88-vdW": ["reacts too slowly to stay", "reacts too slowly to stay", "reacts too slowly to stay"], "HSE06-D3(BJ)": ["reacts too slowly to stay", "reacts too slowly to stay", "reacts too slowly to stay"], "ωB97M-V": ["reacts too slowly to stay", "reacts too slowly to stay", "reacts too slowly to stay"]}}, "log10_of_the_precursor's_uptake_on_Cu(111)_over_that_on_SiOCH": {"without the inhibitor": {"r²SCAN+rVV10": ["16.4 to 22.8", 15.8, 12.6], "rev-vdW-DF2": ["12.1 to 15.0", 11.2, 8.9], "optB88-vdW": ["9.4 to 18.1", 9.8, 7.6], "spread": [7.8, 6.0, 5.0]}}, "at_250_C": {"the inhibitor": "By r²SCAN+rVV10, on Cu(111) the inhibitor stays unless it decomposes, and on SiOCH it reacts too slowly to stay. On Cu(111) the layer's form lasts only if the H that it loses is carried off. On Cu(111) H₂ removes a better-held molecule of the layer in about 10^0 s (C₁₁H₁₉O₂* + H₂ → Hthd + H*, +0.5 eV). What that leaves can differ from the calculated gap. On Cu(111) no rate is given for the layer's loss by heat. By rev-vdW-DF2, on Cu(111) it doesn't stay.", "without the inhibitor": "By r²SCAN+rVV10, on Cu(111) the precursor is taken up by reacting (Ru(EtCp)₂ → C₁₄H₁₇Ru* + H*, by C–H scission), at about 10^1 s⁻¹. On Cu(111) that holds only if the H that it loses doesn't return. On SiOCH the precursor is taken up by reacting (O–H* + Ru(EtCp)₂ → O–Ru(EtCp)* + EtCpH), at under 10^-10 s⁻¹. On SiOCH part of that reaction's way has no calculated top, so the rate may be too high. Its calculated uptake is at least tenfold faster on Cu(111) by all 3 methods."}}, "run_times": {"about": "Measured hours of all the calculations that this pair draws on, most of which other records share. A card is a GPU.", "programs": ["dft", "dft", "PET-MAD-S 1.6.0", "dft-python", "simple-dftd3 1.7"], "r²SCAN+rVV10": {"core_hours": 2126.38, "card_hours": 0.04}, "rev-vdW-DF2": {"core_hours": 166.01}, "optB88-vdW": {"core_hours": 141.39}, "HSE06-D3(BJ)": {"core_hours": 0.14, "card_hours": 0.07}, "ωB97M-V": {"core_hours": 0.38, "card_hours": 0.16}, "searches, and other runs": {"core_hours": 597.9, "card_hours": 0.24}}}